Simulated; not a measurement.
{"formula": "Cu2MgGeTe4", "space_group": "I-42m", "property": "surface energy and band edges", "of": {"face": "(1 0 1)", "termination": "half a plane of Mg, with Te at 0.68 Å beneath it as cut"}, "method": {"name": "r²SCAN+rVV10 on a slab, with HSE06 for the band edges that are marked so", "program": "dft", "known_error": "In our tests on ten faces, ionisation energies were on average 0.4 eV off in HSE06 and 0.8 in r²SCAN, and up to 1.1 and 1.7 too low (MgO), and seven faces' affinities 0.3 and 0.4 eV off on average, and up to 0.9 and 1.2; the surface energy is untested."}, "notes": ["The cut leaves half of one plane on each side, and a face that ends in a whole plane can have very different values.", "The cut breaks 4.9 Cu–Te (2.56 Å) and 4.9 Mg–Te (2.79 Å) bonds per nm², for the two new faces together.", "The slab is bare and stoichiometric. A learned potential (PET-OMat) chose its cut and starting positions, from which r²SCAN+rVV10 relaxed it, with its middle held. A reconstruction may have been missed.", "The remaining notes are on the crystal's structure and ground state.", "The ground state's two gaps alone don't show whether spin–orbit coupling has inverted the bands.", "r²SCAN+rVV10 puts Cu's and Ag's filled d levels too high, so such a compound's gap is typically 0.6 to 1.1 eV too narrow, and can close.", "With spin–orbit coupling a gap in r²SCAN+rVV10 is usually too narrow, unless the bands are inverted, so it needn't be nearer the real one than the gap without."], "caution": "Some of these results are doubtful; see the notes after them.", "values": {"surface_energy_J_per_m2": 0.56, "ionisation_energy_eV": 5.12, "electron_affinity_eV": 4.76, "ionisation_energy_hse06_eV": 5.53, "electron_affinity_hse06_eV": 4.65, "gap_at_face_eV": 0.36, "tensile_surface_stress_averaged_over_directions_N_per_m": -0.2, "outer_atoms_move_out_from_slab_middle_A": {"Mg": -2.33}}, "structure": {"cell": {"a": 6.142, "c": 11.887}, "sites": [["Cu", "4d", 0, 0.5, 0.25], ["Mg", "2a", 0, 0, 0], ["Ge", "2b", 0, 0, 0.5], ["Te", "8i", 0.2379, 0.2379, 0.3636]], "relaxed_in": "r²SCAN+rVV10", "starting_structure": "a calculated one from the Alexandria database", "slab": {"atoms": 64, "thickness_A": 21.8, "surface_cell": {"a": 6.14, "b": 13.38, "gamma": 90.0}}}, "ground_state": {"method": "r²SCAN+rVV10", "program": "dft", "energy_above_hull_meV_per_atom": 31, "magnetic_order": "none"}, "notes_on_the_results": {"notes": ["Those differ slightly, which adds to the error of any difference between the runs, and can by itself fail a check.", "Relaxing forms new Cu–Mg bonds of 2.81 Å.", "It moves Mg atoms by up to 2.6 Å, so the values are of a face that has rearranged, and may no longer end as it was cut.", "The values leave out spin–orbit coupling, which takes the crystal's gap from 0.36 to 0.21 eV, and can move both band edges. If it inverts the bands, the real face may have states that cross the gap.", "Another cut of this face gives 0.54 J/m², as the mean of its two sides."]}, "run_times": {"this_property": ["The learned potential PET-OMat, first guess at the structure, which DFT may not use (8 atoms): 12 s on 4 vCPUs (Intel Xeon).", "The learned potential PET-OMat, screening and relaxations of candidate slabs, 4 runs (at most 128 atoms): from 53 s (1 face) to 5.5 min (13 faces) on 16 vCPUs (AMD EPYC), summing to 8.9 min.", "r²SCAN+rVV10 relaxation in a fixed cell, 4 runs (cell with vacuum): from 58 s (24 atoms, 9 k-points, 6 steps) to 8.7 min (24 atoms, 16 k-points, 5 steps) on 4 vCPUs, summing to 15 min.", "r²SCAN+rVV10 relaxation in a fixed cell (48 atoms, 6 k-points, cell with vacuum, 7 steps): 55 s on 16 vCPUs (AMD EPYC).", "r²SCAN+rVV10 single point, 10 runs: from 20 s (24 atoms, 9 k-points, cell with vacuum) to 13 min (48 atoms, 12 k-points, cell with vacuum) on 4 vCPUs, summing to 28 min.", "r²SCAN+rVV10 single point, 2 runs (40 atoms, cell with vacuum): 4 s (16 k-points) and 6 s (56 k-points) on one H100 GPU.", "r²SCAN+rVV10 single point with band energies, 3 runs (cell with vacuum): from 38 s (32 atoms, 25 k-points, bands at 16 k-points) to 3.2 min (64 atoms, 15 k-points, bands at 14 k-points) on 16 vCPUs (AMD EPYC), summing to 7.0 min.", "HSE06 single point with band energies (8 atoms, 75 k-points, bands at 2 k-points): 26 s on 16 vCPUs (AMD EPYC).", "HSE06 single point, 2 runs: 25 s (8 atoms, 75 k-points) and 8.0 min (24 atoms, 9 k-points, cell with vacuum) on 16 vCPUs (AMD EPYC).", "r²SCAN+rVV10 single point with band energies (8 atoms, 75 k-points, bands at 1 k-point): 10 s on 4 vCPUs (Intel Xeon 6975P-C).", "r²SCAN+rVV10 single point, 11 runs: from 27 s (48 atoms, 6 k-points, cell with vacuum) to 4.3 min (64 atoms, 40 k-points, cell with vacuum) on 16 vCPUs (AMD EPYC), summing to 16 min.", "r²SCAN+rVV10 single point, 3 runs: from 16 s (8 atoms, 128 k-points) to 52 s (16 atoms, 105 k-points) on 4 vCPUs (AMD EPYC), summing to 95 s.", "r²SCAN+rVV10 relaxation in a fixed cell, 4 runs (cell with vacuum, 6 steps): from 69 s (48 atoms, 8 k-points) to 2.2 min (64 atoms, 8 k-points) on 16 vCPUs (AMD EPYC), summing to 6.7 min.", "HSE06 single point, 3 runs (cell with vacuum): from 90 s (24 atoms, 9 k-points) to 12 min (48 atoms, 6 k-points) on 16 vCPUs, summing to 20 min.", "Together these used 21 vCPU-hours and 11 s of an H100.", "These runs were for 5 cuts of its faces together."]}}